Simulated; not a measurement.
{"formula": "Sr2GeP2", "space_group": "P2_1/c", "property": "relaxed structure and formation energy", "method": {"name": "r²SCAN+rVV10", "program": "dft", "known_error": "On compounds with a large volume per atom in our tests, it missed measured formation enthalpies by 0.06 eV per atom and volumes by 1.7% on average. Its competing phases and elements may have used one too. Put on one zero, their energies agreed within 0.13 meV per atom in nine of ten, but about one magnetic run in fifty ended in another state."}, "notes": ["A learned potential took the relaxation's first steps, and DFT finished it. No distortion of lower symmetry was looked for, except any that an order of spins or orbitals brings, so the crystal may be unstable against one.", "The hull is built from a list of measured and predicted phases of these elements, in the same method. Most of those were relaxed by a learned potential and then loosely by DFT, which in a few left the potential's cell as it was.", "A label such as Sr1 counts that element's sites, in the structure's order.", "Our list of phases has no other structure of this formula, so none was compared."], "caution": "Some of these results are doubtful; see the notes after them.", "structure": {"cell": {"a": 8.212, "b": 9.046, "c": 7.192, "beta": 105.63}, "sites": [["Sr", "4e", 0.0047, 0.1377, 0.2576], ["Sr", "4e", 0.474, 0.6636, 0.1002], ["Ge", "4e", 0.354, 0.036, 0.9777], ["P", "4e", 0.2309, 0.605, 0.6665], ["P", "4e", 0.2437, 0.1067, 0.6647]], "relaxed_in": "r²SCAN+rVV10", "before_relaxation": {"source": "a guess, made by putting other elements into another crystal's structure, and relaxing or resizing it with learned potentials", "space_group": "P2_1/c", "cell": {"a": 8.239, "b": 9.143, "c": 7.224, "beta": 105.88}, "sites": [["Sr", "4e", 0.0046, 0.138, 0.2581], ["Sr", "4e", 0.4757, 0.664, 0.0996], ["Ge", "4e", 0.356, 0.0297, 0.9754], ["P", "4e", 0.2334, 0.6046, 0.6679], ["P", "4e", 0.2433, 0.1043, 0.6657]]}}, "values": {"formation_energy_eV_per_atom": -1.027, "energy_above_hull_meV_per_atom": 20, "cohesive_energy_eV_per_atom": 4.04, "band_gap_eV": 0.76, "gap_is_direct": false, "least_direct_gap_eV": 1.01, "density_g_per_cm3": 4.0, "volume_Å3_per_atom": 25.73, "magnetic_order": "none", "dimensions_of_bonding": 3, "is_polar": false, "nearest_neighbours_Å": {"Ge–P": 2.28, "Sr–P": 3.02}, "neighbours": {"Sr1": "6 P at 3.06 to 3.22 Å [SrP₆ octahedron, angles 81 to 100°]", "Sr2": "6 P at 3.02 to 3.52 Å, 2 Ge at 3.18 and 3.20 Å and 1 Sr at 3.37 Å [SrP₆ trigonal prism]", "Ge": "2 P at 2.28 and 2.29 Å and 1 Ge at 2.42 Å", "P1": "1 Ge at 2.29 Å and 6 Sr at 3.02 to 3.52 Å", "P2": "1 Ge at 2.28 Å and 6 Sr at 3.07 to 3.41 Å"}, "lowest_mixture_of_other_formulas": [{"formula": "Sr4GeP4", "space_group": "P-43n", "share_of_atoms": 0.9, "formation_energy_eV_per_atom": -1.164, "structure_is_from": "the Materials Project"}, {"formula": "Ge", "share_of_atoms": 0.1}], "energy_above_that_mixture_meV_per_atom": 20}, "notes_on_the_results": {"notes": ["Through its 6 P, Sr1 shares a face with 1 Sr, edges with 9 Sr, and corners with 9 Sr (Sr–P–Sr 123 to 176°). Through its 6 P, Sr2 shares faces with 2 Sr, edges with 7 Sr, and corners with 9 Sr (Sr–P–Sr 123 to 176°). That count leaves out Ge.", "The formation energy is relative to fcc Sr (ferromagnetic in r²SCAN+rVV10, unlike the real metal; the moments lower that metal by about 8 meV per Sr atom), diamond Ge and black P (measured enthalpies usually start from red P or else from white P, which lies higher).", "The relaxed crystal is itself among the listed phases, one built by analogy with a form of Ba₂GeP₂.", "No moments survive from a start with parallel spins.", "The band gap is indirect, from the zone-boundary point k = (0, 0.5, 0) to a point near k = (0.19, 0, 0.39). The least direct gap lies at a point near k = (0.33, 0, −0.25). Here k is in the reciprocal axes of the conventional cell.", "At its size, the gap in r²SCAN+rVV10 is typically 20 to 40% too narrow, by our tests, and can be under half the real one."]}, "run_times": {"relaxation_and_ground_state": ["The learned potential PET-MAD, first guess at the structure, which DFT may not use (20 atoms): 12 s on 4 vCPUs (AMD EPYC).", "r²SCAN+rVV10 single point, 2 runs (20 atoms): 9 s (72 k-points) and 15 s (20 k-points, spin-polarised) on 16 vCPUs (AMD EPYC).", "r²SCAN+rVV10 relaxation (20 atoms, 36 k-points, 6 steps): 14 s on 16 vCPUs (AMD EPYC).", "r²SCAN+rVV10 single point with band energies, 2 runs (20 atoms, 48 k-points): 18 s (bands at 35 k-points) and 29 s (bands at 97 k-points) on 16 vCPUs (AMD EPYC).", "Together these used 23 vCPU-minutes."]}}